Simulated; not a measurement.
{"material": "amorphous Si₃₅Al₂₈B₂₀Mg₁₇ oxide", "nominal_atomic_percent": {"Al": 10.81, "B": 7.72, "Mg": 6.56, "O": 61.39, "Si": 13.51}, "how_its_cells_were_made": "The learned potential PET-MAD-S 1.6 cooled 6 melts of about 98 atoms (starting temperature 3900 to 4400 K) at 110 to 120 K/ps, with its pressure corrected to DFT's, to 45% of their starting temperature, and then to 300 K in a few ps. VASP, in r²SCAN+rVV10 without spin, then relaxed each glass's atoms and volume at 0 K. Springs kept the hot anions from pairing. So fast a quench leaves more disorder than a real glass has, and the composition may really crystallise or unmix.", "cell": "Number 6 of 6. One cell's values scatter about the glass's.", "atoms_in_the_cell": {"Al": 10, "B": 8, "Mg": 7, "O": 60, "Si": 13}, "structure": {"method": "A learned potential's quench, last relaxed in r²SCAN+rVV10 by our DFT code.", "cubic_cell_side_angstrom": 10.664, "positions_angstrom": {"Al": [[10.22, 3.84, 1.13], [4.0, 4.28, 8.15], [9.91, 8.62, 0.74], [1.96, 0.76, 4.04], [3.44, 6.13, 2.34], [10.55, 0.65, 6.59], [7.0, 7.27, 1.59], [4.19, 7.17, 8.43], [2.05, 10.07, 8.5], [8.8, 4.49, 8.94]], "B": [[3.72, 8.98, 4.2], [1.62, 2.24, 1.73], [6.26, 3.52, 9.07], [2.26, 6.86, 4.36], [8.5, 7.84, 3.3], [4.32, 0.73, 7.88], [8.56, 7.33, 9.25], [7.42, 4.57, 0.53]], "Mg": [[6.73, 5.61, 7.4], [0.87, 5.89, 8.95], [5.17, 3.68, 1.29], [3.35, 0.93, 0.26], [9.89, 9.27, 8.49], [6.21, 9.38, 8.7], [1.2, 4.02, 4.08]], "O": [[9.44, 4.49, 2.63], [10.15, 2.15, 0.49], [2.44, 9.08, 7.1], [5.08, 5.68, 3.06], [7.32, 7.03, 3.4], [1.48, 2.61, 7.12], [10.38, 4.35, 8.22], [8.76, 4.3, 0.02], [0.76, 8.62, 1.57], [0.6, 0.49, 5.03], [0.23, 7.57, 7.76], [2.2, 2.54, 0.45], [6.61, 0.56, 2.47], [5.01, 8.85, 4.7], [7.09, 3.87, 1.86], [9.18, 0.38, 2.2], [2.9, 7.17, 1.02], [5.53, 8.11, 1.68], [7.94, 8.5, 8.95], [3.6, 3.97, 6.5], [3.41, 9.65, 0.98], [7.69, 1.27, 0.19], [8.21, 2.33, 3.7], [6.37, 3.94, 10.38], [0.09, 4.28, 5.57], [9.41, 9.87, 6.62], [7.96, 10.55, 4.54], [3.19, 7.72, 3.76], [2.51, 2.4, 4.64], [7.14, 5.95, 0.62], [0.94, 3.24, 2.31], [5.93, 6.44, 5.57], [3.72, 1.3, 6.76], [8.6, 8.14, 1.94], [7.27, 4.63, 4.34], [1.62, 7.09, 5.5], [1.76, 8.91, 9.85], [2.18, 5.71, 3.59], [0.81, 4.86, 0.24], [0.52, 0.08, 8.15], [7.3, 8.54, 6.03], [5.05, 5.68, 8.3], [7.32, 3.83, 8.21], [8.27, 6.17, 8.56], [3.39, 0.45, 8.98], [2.57, 6.68, 7.97], [1.97, 1.06, 2.25], [5.09, 3.01, 8.68], [5.0, 1.79, 0.87], [9.64, 10.13, 10.53], [4.73, 8.16, 9.77], [3.44, 4.64, 1.27], [9.63, 7.37, 10.15], [9.66, 2.14, 6.88], [5.86, 10.12, 0.11], [9.21, 8.29, 4.31], [2.71, 4.47, 9.32], [5.16, 8.16, 7.33], [5.54, 0.27, 7.91], [3.11, 10.11, 4.07]], "Si": [[8.1, 3.83, 3.16], [2.12, 8.55, 0.71], [0.03, 3.38, 6.87], [8.02, 0.8, 3.24], [2.29, 4.18, 0.17], [6.29, 0.84, 0.9], [6.28, 5.87, 4.09], [8.54, 9.36, 5.41], [4.81, 8.92, 0.51], [1.65, 7.69, 7.02], [2.86, 2.56, 6.24], [9.23, 0.86, 0.62], [5.77, 8.11, 5.87]]}}, "density": {"method": "The volume that VASP's r²SCAN+rVV10 gave after the learned potential's quench.", "known_error": "It was 4% from the measured density (root mean square) in 45 oxide glasses and dense films.", "g_per_cm3": 2.54}, "thermal_conductivity": {"method": "Calculated by the harmonic theory of Allen and Feldman, in r²SCAN+rVV10 without spin, by our plane-wave PAW DFT code. That relaxed the cell's atoms again at its volume, to 0.003 eV/Å, and found its force constants by perturbation theory, at 500 eV and Γ. They were interpolated to 4×4×4 wavevectors, with the long-ranged forces of the Born charges. A mode's diffusivity sums its couplings to the others by the heat flux, and we gave that sum's delta function a Gaussian's standard deviation of 1.6 meV, which is four spacings of the lower half of the modes. The modes have Bose–Einstein statistics, and the structure is frozen at every temperature. Anharmonicity, the long free paths of sound waves, any electrons' heat and a film's interfaces are left out.", "known_error": "It usually reads low, and it failed its check on films. For about 55 bulk oxide glasses at room temperature, it gave a median 0.8 of the measured value, and 0.65 to 1.1 for eight in ten. About a quarter of those were measured as diffusivities, which we multiplied by our own heat capacities. For 19 oxide and nitride films the median was 0.8 too, but that range was 0.5 to 1.6, and it predicted the changes between one laboratory's films no better than assuming none. In–Zn and In–Ga–Zn oxides read 0.45 to 0.75, and no oxide of Hf or Zr could be checked. Other temperatures are nearly unchecked, and the cold values can be much lower still, as Si₃N₄'s was at 100 K.", "at_300_k_w_per_m_k": 0.853, "along_x_y_and_z_at_300_k_w_per_m_k": [0.892, 0.882, 0.785], "by_temperature_w_per_m_k": {"100 K": 0.416, "150 K": 0.588, "200 K": 0.707, "250 K": 0.791, "300 K": 0.853, "400 K": 0.936, "500 K": 0.986, "600 K": 1.02}}, "dielectric_response": {"method": "Perturbation theory in r²SCAN+rVV10 by our DFT code, on a shifted 2×2×2 mesh, with the ions' part from the harmonic modes at Γ. One soft mode can dominate that part in a cell.", "known_error": "These weren't themselves checked against measurements. In 356 oxide cells both constants were a median 2% above those of a method in VASP, whose static constant erred by about 25% against measured oxides. That one was 1.6 to 1.8 times too high for five of nine films with much La or Zr, and only 0.4 to 0.6 of the four highest measured constants, those of Nb₂O₅, SrTa₂O₆, LaLuO₃ and a bismuth borate.", "electronic_dielectric_constant": 2.42, "static_dielectric_constant": 6.02, "mean_born_charges_e": {"Al": 2.68, "B": 2.18, "Mg": 2.07, "O": -1.65, "Si": 3.09}}, "run_times": ["r²SCAN+rVV10 relaxation, perturbation theory with a field and Allen–Feldman sums in our DFT code (98 atoms): 451 s on 16 vCPUs (AMD EPYC)."]}